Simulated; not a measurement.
{"conductor": "ZrN (rock salt)", "space_group": "Fm-3m (225)", "shape": "a free-standing wire along [100]", "atoms_in_the_bare_cut's_repeat": "Zr9N9", "nominal_diameter_nm_at_r²SCAN's_lattice": 0.78, "series": ["The wires of ZrN (rock salt) along [100]", "Conductors' bare wires of about 0.8 nm in diameter"], "about": "The ballistic conductance counts the channels that are open along the current, with the atoms at rest. It's the most that this perfect periodic structure could pass, with ideal contacts, and isn't a resistivity: a real line conducts far less once it's longer than a mean free path, and roughness can scatter its surface's states most.", "method": "Plane-wave PAW DFT in VASP, in r²SCAN, PBEsol, RPBE and PBEsol+SOC, at 450 eV, with the datasets N and Zr_sv, about 11 Å of vacuum and no dipole correction. The structure is r²SCAN's, and in PBEsol and RPBE it's scaled evenly to that method's own bulk volume, without being relaxed again. PBEsol+SOC adds spin–orbit coupling to PBEsol's converged potential, without further self-consistency. The self-consistent run, which gives the work function, has a Gaussian smearing of 0.06 eV, and k-points that span 60 Å or more. In its fixed potential we took the bands and their slopes at 36 k-points in r²SCAN, on a mesh that is 3 times as fine near the Fermi level. Our own script then continued each level linearly across its cell of that mesh, found the chemical potential at 300 K, and averaged the number of open channels over the electrons' energies. The bulk's values are calculated likewise, along the same direction. The nominal diameter and cross-section are those of a cylinder that holds the conductor's atoms at the bulk's mean volume for an atom. The excess energy is at 0 K, over as much of the bulk crystal as its atoms make. 1 fΩ m² is 10⁻¹⁵ Ω m², and one quantum is 77.5 µS.", "structure_found_by": "Of the round cuts of about this diameter through the crystal, we took the one that breaks the fewest bonds for its girth and keeps near the formula, by a count of bonds and not by DFT. It keeps r²SCAN's bulk lattice along its axis, in the shortest repeat. PBEsol relaxed all its atoms, both as cut and from a shaken start with no symmetry. The shaken one ended 0.009 eV lower, and r²SCAN then relaxed that. Longer repeats and other packings weren't searched, so it needn't be the lowest form, and a real wire might reconstruct or break up. r²SCAN's relaxation has 0.1 eV of smearing, and k-points that span 80 Å or more. With those it also tried a start with parallel moments and one with mixed signs. No moment of 0.1 μB stayed that lowers the cell by 3 meV, so the final runs start with no spin. r²SCAN was also searched again with its final run's settings, from parallel and mixed moments, and the lowest settled state is taken if it's over 3 meV lower, in that method alone and with no further relaxation.", "tests": "Our sums gave free electrons' exact conductance within 1% in one, two and three dimensions, but they can miscount at a node or a small gap, usually upwards, unless the mesh there is very fine. Several metals' bulk conductances are within about 1% of those that a second code, our DFT code, gave by another method, and CoSi's and CuAl2's within 3%. A finer mesh moved most tested bulks' by at most about 1%. In six wires, of Cu, Ru, Mo, NiAl, CoSi and NbAs, a cutoff of 600 eV, 5 Å more vacuum or denser k-points in the self-consistent run moved r²SCAN's conductance by at most 1.3%, its excess energy by 0.2% and its work function by 0.09 eV (2%). Two other settings matter more. ", "lab_check": "The conductance hasn't been checked against measurements. The work functions missed our check, on 24 clean faces of ten elements, in films of 1.5 nm or more, against Derry, Kern and Worth's recommended values (as arXiv:1902.07811 quotes them). On average r²SCAN's were 0.28 eV (5.9%) off, PBEsol's 0.20 eV (4.2%) and RPBE's 0.41 eV (8.7%), mostly too low, where our mark was 5%. Their changes between faces were 38 to 43% off, against a mark of 35%, though about 89% had the right sign.", "results": {"r²SCAN": {"ballistic_conductance_along": {"[100]": {"in_quanta_of_2e2_over_h": 5.49, "per_area_of_the_cross_section_per_fOhm_m2": 0.901, "the_bulk's_per_fOhm_m2": 1.05, "over_the_bulk's": 0.858, "quanta_with_the_chemical_potential_shifted_by_eV": {"-0.2": 4.95, "-0.1": 6.17, "+0.1": 5.97, "+0.2": 7.99}, "conductivity_over_the_bulk's_if_all_states_had_one_lifetime": 0.726}}, "density_of_states_at_the_chemical_potential_per_eV_and_atom_of_the_conductor": 0.361, "the_bulk's_density_of_states": 0.323, "work_function_eV": 1.96, "excess_energy_eV_per_atom": 0.772, "excess_energy_per_nominal_surface_J_m2": 1.99}, "PBEsol": {"lengths_scaled_by": 0.9931, "ballistic_conductance_along": {"[100]": {"in_quanta_of_2e2_over_h": 6.35, "per_area_of_the_cross_section_per_fOhm_m2": 1.06, "the_bulk's_per_fOhm_m2": 1.06, "over_the_bulk's": 0.998, "quanta_with_the_chemical_potential_shifted_by_eV": {"-0.2": 5.17, "-0.1": 6.66, "+0.1": 6.1, "+0.2": 8.15}, "conductivity_over_the_bulk's_if_all_states_had_one_lifetime": 0.808}}, "density_of_states_at_the_chemical_potential_per_eV_and_atom_of_the_conductor": 0.386, "the_bulk's_density_of_states": 0.324, "work_function_eV": 2.15, "excess_energy_eV_per_atom": 0.779, "excess_energy_per_nominal_surface_J_m2": 2.04}, "RPBE": {"lengths_scaled_by": 1.0071, "ballistic_conductance_along": {"[100]": {"in_quanta_of_2e2_over_h": 6.7, "per_area_of_the_cross_section_per_fOhm_m2": 1.08, "the_bulk's_per_fOhm_m2": 1.03, "over_the_bulk's": 1.05, "quanta_with_the_chemical_potential_shifted_by_eV": {"-0.2": 5.06, "-0.1": 6.4, "+0.1": 6.64, "+0.2": 8.26}, "conductivity_over_the_bulk's_if_all_states_had_one_lifetime": 0.816}}, "density_of_states_at_the_chemical_potential_per_eV_and_atom_of_the_conductor": 0.549, "the_bulk's_density_of_states": 0.344, "work_function_eV": 2.1, "excess_energy_eV_per_atom": 0.604, "excess_energy_per_nominal_surface_J_m2": 1.54}, "PBEsol+SOC": {"lengths_scaled_by": 0.9931, "ballistic_conductance_along": {"[100]": {"in_quanta_of_2e2_over_h": 6.35, "per_area_of_the_cross_section_per_fOhm_m2": 1.06, "the_bulk's_per_fOhm_m2": 1.05, "over_the_bulk's": 1.0, "quanta_with_the_chemical_potential_shifted_by_eV": {"-0.2": 5.23, "-0.1": 6.59, "+0.1": 6.06, "+0.2": 8.06}, "conductivity_over_the_bulk's_if_all_states_had_one_lifetime": 0.812}}, "density_of_states_at_the_chemical_potential_per_eV_and_atom_of_the_conductor": 0.387, "the_bulk's_density_of_states": 0.324}}, "agreement_on_the_conductance_per_area": {"[100]": {"range_across_methods_as_percent_of_their_mean": 18, "it_is": "above the bulk's in some methods, and below it in others"}}, "inside_the_wire": {"about": "In r²SCAN. The shares of the conductance along [100] weigh each state by its projections on the atoms' spheres, which favour d orbitals.", "a_bond_joins_atoms_of_the_ideal_cut_within_A": 2.75, "percent_of_the_bulk's_bonds_lost": 22, "mean_change_in_a_bond's_length_percent": -1.5, "widest_distance_across_between_nuclei_A": 6.4, "percent_of_atoms_that_lost_a_bond": 89, "percent_of_the_conductance_on_those": 85}, "structure_in_r²SCAN": {"repeat_A": [[4.5823, 0.0, 0.0]], "currents'_directions": {"[100]": [1.0, 0.0, 0.0]}, "atoms_A": [["Zr", -0.006, 4.378, 7.572], ["N", 2.286, 4.378, 7.572], ["Zr", 2.285, 5.914, 6.035], ["Zr", 2.285, 2.842, 9.108], ["N", -0.005, 6.05, 5.898], ["N", -0.005, 2.707, 9.245], ["Zr", 2.285, 5.916, 9.106], ["Zr", 2.284, 2.842, 6.036], ["N", -0.004, 6.052, 9.243], ["N", -0.006, 2.705, 5.899], ["Zr", -0.008, 4.377, 4.579], ["Zr", -0.008, 4.38, 10.563], ["N", 2.289, 4.377, 4.351], ["N", 2.293, 4.38, 10.791], ["Zr", -0.008, 7.371, 7.57], ["Zr", -0.008, 1.385, 7.572], ["N", 2.292, 7.6, 7.569], ["N", 2.291, 1.158, 7.572]]}, "run_times": ["r²SCAN relaxation of a bulk crystal, in VASP, 2 runs (2 atoms): 19 to 39 s each on 16 vCPUs (AMD EPYC, Intel Xeon).", "r²SCAN bands of a bulk crystal, in VASP (2 atoms): 324 s on 16 vCPUs (Intel Xeon).", "PBEsol relaxation of a bulk crystal, in VASP, 2 runs (2 atoms): 15 to 22 s each on 16 vCPUs (AMD EPYC).", "PBEsol bands of a bulk crystal, in VASP (2 atoms): 155 s on 16 vCPUs (AMD EPYC).", "RPBE relaxation of a bulk crystal, in VASP, 2 runs (2 atoms): 8 to 14 s each on 16 vCPUs (AMD EPYC, Intel Xeon).", "RPBE bands of a bulk crystal, in VASP (2 atoms): 183 s on 16 vCPUs (Intel Xeon).", "PBEsol bands with spin–orbit coupling of a bulk crystal, in VASP (2 atoms): 1,030 s on 16 vCPUs (AMD EPYC).", "PBEsol relaxation of a wire, in VASP, 2 runs (18 atoms): 170 to 364 s each on 32 vCPUs (AMD EPYC).", "r²SCAN relaxation of a wire, in VASP (18 atoms): 405 s on 32 vCPUs (Intel Xeon).", "r²SCAN single point of a wire, in VASP, 4 runs (18 atoms): 199 to 897 s each on 32 vCPUs (AMD EPYC, Intel Xeon).", "r²SCAN bands of a wire, in VASP (18 atoms): 855 s on 32 vCPUs (AMD EPYC).", "r²SCAN single point of a bulk crystal, in VASP (2 atoms): 51 s on 16 vCPUs (AMD EPYC).", "PBEsol bands of a wire, in VASP (18 atoms): 433 s on 32 vCPUs (AMD EPYC).", "PBEsol single point of a bulk crystal, in VASP (2 atoms): 50 s on 16 vCPUs (AMD EPYC).", "RPBE bands of a wire, in VASP (18 atoms): 253 s on 32 vCPUs (AMD EPYC).", "RPBE single point of a bulk crystal, in VASP (2 atoms): 72 s on 16 vCPUs (AMD EPYC).", "PBEsol bands with spin–orbit coupling of a wire, in VASP (18 atoms): 1,142 s on 32 vCPUs (AMD EPYC)."]}